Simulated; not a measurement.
{"formula": "Sc2VCo3", "space_group": "P6_3/mmc", "property": "magnetocrystalline anisotropy and orbital moments", "method": {"name": "r²SCAN with spin–orbit coupling, in the projected form, by second variation, summed by tetrahedra, without the spins' canting", "program": "dft", "known_error": "On 20 ferromagnetic metals in our tests, given their measured structures and orders, it had the measured easy direction for 16 and the anisotropy constant within a factor of two for 10, but another order can reverse its sign. r²SCAN has no unique form for spins that can tilt. On 60 random magnets with small cells, in the DFT code but with smearing, older PAW data and coarser k-meshes, the spin–orbit part in its multicollinear form, which we trust less, differed from the projected form's by a median of 21%, and had the other sign for 6."}, "notes": ["The anisotropy is for 0 K, and includes the dipolar energy. We haven't tested the orbital moments against measurements.", "The remaining notes are on the crystal's structure and ground state.", "r²SCAN puts the magnetic metals Cr, Fe and Co too low in energy beside many of their compounds, so one that has been made can seem unstable, most of all where that element is among its competing phases."], "caution": "Some of these results are doubtful; see the notes after them.", "structure": {"cell": {"a": 5.041, "c": 7.51}, "sites": [["Sc", "4f", "1/3", "2/3", 0.0608], ["V", "2a", 0, 0, 0], ["Co", "6h", 0.8285, 0.657, 0.25]], "relaxed_in": "r²SCAN", "starting_structure": "a calculated one from the Alexandria database"}, "values": {"anisotropy_constant_MJ_per_m3": 0.0068, "anisotropy_energy_meV_per_magnetic_atom": 0.0012, "easy_axis": "c", "direction_is_clear_of_the_k_point_error": false, "orbital_moments_μB": {"spins along c": {"Co": 0.024}, "spins along a": {"Co": 0.027}}}, "ground_state": {"method": "r²SCAN", "program": "dft", "energy_above_hull_meV_per_atom": 57, "magnetic_order": "antiferromagnetic", "kind_of_order_is_decided_in_this_method": false}, "notes_on_the_results": {"notes": ["In the calculated order, spins are parallel out to 2.59 Å, and opposed in all of the Co–Co pairs at 4.04 Å and in none at 4.37 Å. The real crystal's pattern can be another.", "Spin–orbit coupling is added to the collinear state by second variation. In r²SCAN the spin moments within atomic spheres are Co ±0.44 μB.", "The easy axis comes out as c. Spins at right angles to it, along a, cost 0.0012 meV per magnetic atom more, so K = 0.007 MJ/m³, to within about 0.040 from the k-points and how they are summed. K is too near its error, so which direction is easier isn't settled.", "In meV per magnetic atom, the energy along a less that along c is made of −0.0029 from spin–orbit coupling in second variation with smearing, +0.0070 from removing the smearing and −0.0029 from the dipolar fields between the atoms (without a sample's shape). Half the change in each element's spin–orbit energy is Sc +0.0015, V −0.0103, Co +0.0050. That splits what two elements cause together equally between them, and would add up to the first part if second order were exact. The shares leave out what removing the smearing adds, so they are at best a rough guide to which element causes the anisotropy.", "Orbital moments are means over a site's atoms, projected on orthogonalised (Löwdin) atomic orbitals, in second variation, and positive where parallel to the atom's spin.", "The elements' parts nearly cancel, so second variation may be far off a self-consistent result.", "The dipolar part is summed over the spin density of the run without spin–orbit coupling. It leaves out each atom's field on itself, taking an atom to be all the points that lie nearest to it. With touching spheres as the atoms, it would be −0.0032 meV per magnetic atom, in place of −0.0029.", "In its projected form, r²SCAN sees the spin density only along the direction that is being tested, so a tilt of the spins away from that direction has no exchange field. Symmetry lets the spins cant when they lie along some of these directions. The projected form leaves out the energy of that canting, which can exceed the whole anisotropy, and reverse its sign.", "The finest k-mesh has 8,640 points. The directions' energies are summed on it by tetrahedra, which have no smearing but converge more slowly with the k-mesh. The density, the spin and orbital moments and the elements' shares have a Gaussian smearing of 0.1 eV. The PAW data and the cutoff, of 561 eV, are the defaults of the DFT code.", "The remaining notes are on the crystal's structure and ground state.", "The magnetic order is undecided, since the lowest states are too close to rank with confidence. DFT often gives a metal weak moments that the real one lacks, so this one's may not be real."]}, "run_times": {"this_property": ["r²SCAN single point (12 atoms, 320 k-points, spin-polarised): 2.3 min on 4 vCPUs (Intel Xeon).", "NumPy and SciPy, dipolar sum over the spin density: 13 s on 4 vCPUs (Intel Xeon).", "r²SCAN single point with force-theorem magnetic anisotropy, continued from the converged state, 2 runs (12 atoms, 320 k-points, spin-polarised): 18 min (2,560-point k-mesh for the non-self-consistent bands) and 30 min (8,640-point k-mesh for the non-self-consistent bands) on 4 vCPUs (Intel Xeon).", "Together these used 3.4 vCPU-hours."]}}